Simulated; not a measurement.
{"formula": "Sr2GaZrS5", "space_group": "Cmc2_1", "property": "magnetic ground state among collinear orders", "method": {"name": "r²SCAN", "program": "dft", "known_error": "On metals with no moment on V to Ni or in an f shell in our tests, it told rightly whether a magnet has a net moment or is an antiferromagnet in 4 of 7, gave moments to 7 of 18 that have no magnetic order, and made weak magnets' moments several times too large. Its competing phases and elements may have used any of our builds. Put on one zero, their energies agreed within 0.13 meV per atom in nine of ten, but about one magnetic run in fifty ended in another state."}, "notes": ["The moments are spins alone, and a site's is that within a sphere whose radius is about 0.4 of its atom's shortest bond."], "caution": "Some of these results are doubtful; see the notes after them.", "structure": {"cell": {"a": 3.882, "b": 17.343, "c": 12.297}, "sites": [["Sr", "4a", 0, 0.1176, 0], ["Sr", "4a", 0, 0.1335, 0.3716], ["Ga", "4a", 0, 0.4444, 0.2512], ["Zr", "4a", 0, 0.2097, 0.6633], ["S", "4a", 0, 0.0491, 0.6476], ["S", "4a", 0, 0.2921, 0.0221], ["S", "4a", 0, 0.3148, 0.3127], ["S", "4a", 0, 0.3522, 0.6812], ["S", "4a", 0, 0.4969, 0.9114]], "relaxed_in": "r²SCAN", "starting_structure": "a calculated one from the Alexandria database"}, "values": {"magnetic_order": "antiferromagnetic", "kind_of_order_is_decided_in_this_method": true, "net_moment_μB_per_formula_unit": 0.0, "site_moments_μB": {"Zr": [0.2, -0.2]}, "list_of_orders": [{"order": "the ground state's order (spins opposed in all of the Zr–Zr pairs at 3.86 Å)", "energy_meV_per_magnetic_atom": -3.1}, {"order": "parallel spins (0.1 μB on Zr)", "energy_meV_per_magnetic_atom": 0}, {"order": "no moments", "energy_meV_per_magnetic_atom": 3.7}]}, "ground_state": {"method": "r²SCAN", "program": "dft", "energy_above_hull_meV_per_atom": 73}, "notes_on_the_results": {"notes": ["By their coarse meshes of k-points, the list's energies can be several meV off.", "Spins are opposed in all of the Zr–Zr pairs at 3.88 Å. The spins form (110) layers 1.6 to 2.2 Å apart, two up and two down. Only some starts reach its moments, and DFT often gives such a metal moments that the real one lacks, so this one's may not be real.", "This is the lowest state found from eight collinear starts. The list's distances and energies, per Zr, are from rougher runs with fewer k-points, on the structure relaxed from parallel spins. With the two compared states relaxed and with the full k-points, this state lies 9.3 meV per Zr below parallel spins."]}}